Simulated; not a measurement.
{"formula": "Sr2Pd4GeAs3", "space_group": "P-4m2", "property": "Bader charges", "method": {"name": "r²SCAN, with Bader's analysis of the density", "program": "our DFT code", "known_error": "In our tests on over 100 crystals, our DFT code's and VASP's mean charges of an element differed by 0.01 e in the median, and by about 0.3 e at most, in perchlorates, where our DFT code's match a calculation with all the electrons."}, "notes": ["Sites are numbered by element in the order of the structure's list, and are given only where an element's atoms differ by 0.05 e or more.", "A Bader charge is not an oxidation state: in a salt it's usually smaller, and in an alloy it also counts how the atoms share the space.", "Our own script averages the atoms' charges, and gives any maximum of the density on a bond between two like atoms of a non-metal or metalloid to those atoms.", "Electrons between the atoms, as in an electride, count as an atom's unless the density has a maximum there."], "structure": {"cell": {"a": 4.399, "c": 10.268}, "sites": [["Sr", "2g", 0, 0.5, 0.2483], ["Pd", "1a", 0, 0, 0], ["Pd", "1b", 0.5, 0.5, 0], ["Pd", "2g", 0, 0.5, 0.625], ["Ge", "1c", 0.5, 0.5, 0.5], ["As", "1d", 0, 0, 0.5], ["As", "2g", 0, 0.5, 0.8696]], "relaxed_in": "r²SCAN", "starting_structure": "a calculated one from the Alexandria database"}, "values": {"mean_charges_e": {"Sr": 1.43, "Pd": -0.44, "Ge": 0.09, "As": -0.39}, "charges_of_unlike_sites_e": {"Pd1": -0.31, "Pd2": -0.31, "Pd3": -0.58, "As1": -0.31, "As2": -0.43}, "mean_basin_volumes_Å3": {"Sr": 18.1, "Pd": 20.2, "Ge": 18.6, "As": 21.1}}, "ground_state": {"method": "r²SCAN", "program": "our DFT code", "energy_above_hull_meV_per_atom": 46, "magnetic_order": "none"}, "run_times": {"this_property": ["Our DFT code, r²SCAN single point with Bader charges (10 atoms, 432 k-points): 47 s on 4 vCPUs (AMD EPYC)."]}}